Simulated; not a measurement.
{"material": "amorphous Mn₄₁Co₄₀B₁₉", "nominal_atomic_percent": {"B": 19.0, "Co": 40.0, "Mn": 41.0}, "how_its_cells_were_made": "The learned potential PET-OMat-S 1.0 cooled 4 melts of about 100 atoms (starting temperature 2300 to 2400 K) at 64 to 67 K/ps, with its pressure corrected to DFT's, to 45% of their starting temperature, and then to 300 K in a few ps. VASP, in r²SCAN at one k-point, with collinear spin from a ferromagnetic start, then relaxed each glass's atoms and volume at 0 K. So fast a quench leaves more disorder than a real glass has, and the composition may really crystallise or unmix.", "cell": "Number 3 of 3. One cell's values scatter about the glass's.", "atoms_in_the_cell": {"B": 19, "Co": 40, "Mn": 41}, "structure": {"method": "A learned potential's quench, relaxed in r²SCAN by VASP.", "cubic_cell_side_angstrom": 10.344, "positions_angstrom": {"B": [[6.74, 0.68, 2.1], [5.59, 8.84, 0.12], [7.92, 5.54, 3.96], [6.59, 6.72, 8.18], [6.59, 8.81, 5.93], [1.65, 5.84, 5.34], [1.84, 5.32, 1.52], [2.4, 4.1, 5.4], [0.81, 7.61, 0.15], [6.83, 9.62, 4.36], [5.08, 1.01, 7.53], [5.25, 2.04, 4.75], [4.27, 7.24, 2.92], [4.35, 4.66, 8.26], [6.57, 5.86, 5.21], [3.79, 7.05, 6.82], [9.37, 1.8, 3.73], [0.2, 8.48, 7.61], [6.73, 6.09, 1.22]], "Co": [[1.71, 2.6, 6.89], [9.26, 3.8, 3.82], [7.2, 1.01, 8.24], [7.83, 3.26, 8.18], [10.08, 8.38, 3.41], [10.01, 0.15, 4.57], [4.65, 6.7, 8.61], [7.26, 10.02, 0.34], [5.78, 0.26, 5.92], [9.94, 6.21, 4.41], [3.63, 8.89, 10.01], [2.75, 3.51, 8.73], [5.74, 7.17, 6.42], [5.12, 0.2, 3.64], [7.15, 7.46, 9.98], [4.98, 0.28, 1.29], [8.22, 7.0, 2.32], [5.07, 0.33, 9.4], [10.18, 8.51, 5.65], [6.0, 6.21, 3.26], [9.04, 2.31, 5.78], [8.21, 2.16, 2.1], [5.54, 2.26, 2.59], [10.32, 4.09, 1.74], [2.54, 5.29, 7.17], [1.89, 9.74, 4.26], [9.26, 8.49, 0.78], [0.96, 5.32, 10.08], [3.63, 8.99, 2.23], [9.84, 7.32, 9.11], [8.3, 4.77, 5.96], [5.34, 2.81, 8.45], [9.45, 0.61, 0.16], [6.11, 4.91, 7.09], [6.64, 2.48, 6.33], [4.96, 6.97, 0.93], [2.47, 7.19, 1.01], [7.68, 4.42, 2.15], [3.51, 5.48, 2.5], [2.11, 7.72, 6.09]], "Mn": [[2.15, 7.26, 8.66], [6.21, 8.6, 2.35], [3.75, 9.21, 7.39], [9.05, 3.1, 10.25], [6.28, 9.01, 8.14], [4.2, 3.31, 6.4], [7.29, 1.38, 4.2], [1.03, 9.65, 9.35], [2.73, 0.66, 0.53], [8.74, 5.67, 0.34], [8.79, 9.47, 8.74], [1.17, 10.33, 6.65], [6.66, 2.11, 0.16], [0.19, 6.42, 6.93], [3.44, 0.9, 5.55], [4.43, 8.51, 4.75], [3.06, 1.19, 8.33], [3.48, 5.23, 10.24], [1.19, 2.16, 4.49], [0.29, 4.2, 5.78], [2.99, 1.12, 2.85], [1.2, 9.2, 1.72], [0.12, 4.05, 8.24], [4.27, 2.61, 0.25], [8.36, 5.52, 8.24], [7.79, 7.73, 4.51], [1.04, 2.16, 9.83], [5.33, 4.4, 1.71], [6.32, 3.92, 4.34], [3.72, 3.32, 3.82], [2.08, 7.35, 3.63], [8.22, 10.2, 6.21], [6.23, 4.93, 9.64], [0.2, 6.58, 1.92], [8.53, 9.99, 2.65], [0.35, 1.54, 2.01], [3.97, 5.77, 4.97], [1.43, 4.73, 3.56], [8.25, 7.63, 6.99], [2.34, 3.28, 1.49], [9.72, 1.52, 8.01]]}}, "density": {"method": "The volume that VASP's r²SCAN gave after the learned potential's quench.", "known_error": "Against 31 measured amorphous metals it was 3% high on average, and its root-mean-square error in a change was 9%.", "g_per_cm3": 7.22}}